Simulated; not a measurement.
{"formula": "Tl4CaCd3F12", "space_group": "Im-3m", "property": "refractive index and optical absorption", "method": {"name": "r²SCAN by independent particles, moved to HSE06's gap, without excitons, local fields, phonons or spin–orbit coupling", "program": "dft", "known_error": "In our tests on 54 crystals with direct gaps over 1.2 eV, it missed the refractive index measured below the gap by 3% on average, while Abbe numbers were about a quarter too high, and absorption near the edge was often only half the measured."}, "notes": ["The onsets share the error of HSE06's gap. In our tests on ten halides of Tl or Pb, HSE06 without spin–orbit coupling missed the measured gap by 0.3 eV on average, either way.", "In our tests on five halides of Tl or Pb, HSE06's gap with the coupling was 0.4 to 1.0 eV narrower than the measured one.", "The remaining notes are on the crystal's structure and ground state.", "Without spin–orbit coupling, the gap in r²SCAN of a halide of Tl or Pb is typically about 10% too narrow.", "With spin–orbit coupling a gap in r²SCAN is usually too narrow, so it needn't be nearer the real one than the gap without."], "caution": "Some of these results are doubtful; see the notes after them.", "values": {"refractive_index_at_long_wavelengths": 1.73, "electronic_permittivity": 3.0, "refractive_index_at_589_nm": 1.76, "abbe_number": 35, "onset_of_direct_absorption_at_1_per_μm_eV": 5.43, "onset_above_band_gap_eV": 0.05, "onset_of_direct_absorption_at_10_per_μm_eV": 5.7, "direct_absorption_at_589_nm_per_μm": 0, "efficiency_of_an_ideal_solar_cell_0.5_μm_thick_by_direct_absorption_percent": 0.0}, "structure": {"cell": {"a": 8.834}, "sites": [["Tl", "8c", 0.25, 0.25, 0.25], ["Ca", "2a", 0, 0, 0], ["Cd", "6b", 0, 0.5, 0.5], ["F", "12d", 0.25, 0, 0.5], ["F", "12e", 0.2506, 0, 0]], "relaxed_in": "r²SCAN", "starting_structure": "a calculated one from the Alexandria database"}, "ground_state": {"method": "r²SCAN", "program": "dft", "energy_above_hull_meV_per_atom": 17, "magnetic_order": "none"}, "notes_on_the_results": {"notes": ["Every transition is moved up by 0.84 eV, which makes the least direct gap 5.43 eV, as in HSE06. The band gap in HSE06 is 5.38 eV, and without phonons nothing is absorbed between the two. The calculated cell is nearly 4 copies of a smaller one, whose bands it folds together, so the least direct gap here may be an indirect gap of that smaller cell.", "The transition across r²SCAN's least direct gap, at H in this cell's folded zone, is allowed: its Kane energy 2|p|²/m is 3.33 eV, as a mean over polarisations. Several states lie at each end, and the Kane energy is summed over those at one end.", "Up to 12 eV, the mean ε₂, smoothed by 0.1 eV, has peaks of 3.9 at 6.9 eV, 3.9 at 7.9 eV, 4.9 at 8.8 eV and 2.4 at 10.1 eV.", "Spin–orbit coupling, which is left out, narrows the band gap by 0.17 eV, and may move the onsets by as much."]}, "run_times": {"this_property": ["HSE06 single point with band energies (20 atoms, 3×3×3 k-mesh, bands at 2 k-points): 21 s on 16 vCPUs (Intel Xeon).", "r²SCAN single point with independent-particle optics (20 atoms, 4×4×4 k-mesh, 178 bands, k·p interpolation between the k-points): 85 s on 4 vCPUs (Intel Xeon).", "r²SCAN single point with independent-particle optics (20 atoms, 4×4×4 k-mesh, 1 k-point for the optics, 47 empty bands): 23 s on 4 vCPUs (Intel Xeon).", "Together these used 13 vCPU-minutes."]}}